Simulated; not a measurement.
{"step": "Al(CH3)3* + TaCl5* → Al(CH3)3Cl* + TaCl4*", "face": "Al₃Ta(110)", "about": "Part of a network of reactions for the thermal atomic layer deposition of Al3Ta on itself. The slab was cut from the crystal at rev-vdW-DF2's lattice (a = 3.846, c = 8.550 Å), and is 8.1 Å thick, with its lowest 57% of atoms held and Al outermost. In rev-vdW-DF2 it had the lowest surface energy of 23 endings of 9 low-index faces that aren't polar, each in its smallest cell, at chemical potentials midway between those of the film's equilibria with its two neighbouring solids. In rev-vdW-DF2's tests of this slab with Cl, CO and an adatom, a finer k-mesh than the energies' moved an energy of adsorption by up to 0.01 eV (0.7%), a wider cell (where the site was the same) by 0.01 eV (0.6%), and more held layers by 0.04 eV (2.3%), where the percentages are of those energies' mean size.", "method": "Plane-wave PAW DFT in our DFT code. rev-vdW-DF2 made the structures and vibrations, from starts that learned potentials proposed, and r²SCAN+rVV10, optB88-vdW and RPBE are single points on those structures. optB88-vdW is close kin to rev-vdW-DF2, so their agreement shows little, and RPBE has no dispersion, so it binds large fragments too weakly. A star marks what is adsorbed. Each fragment is alone in its cell on a clean face, where a film that grows is crowded and rough. Energies are electronic, with no zero-point energy unless they say so. The slab is Al88Ta24, with its lowest 64 atoms held, in a cell of 1.86 nm² by 25 Å, with a dipole correction. Its k-mesh is 2×2 shifted for structures and 3×3 shifted for energies, which are extrapolated from a Gaussian smearing of 0.2 eV. Each energy had a search for lower electronic states. rev-vdW-DF2's also tested for a magnet, and the other methods have spin only where it found one. Wavenumbers are with the slab held still, so by the reduced mass the stretch of a bond to one of its atoms is too low, by up to about half where that atom is much the lighter. Reactants and products are each at their lowest found, and apart, from runs that aren't among those timed here. For a metal complex that any cycle doses, a whole silane, H2, O2, O3 and N2O, that is only among the forms in which it lands from the gas. Atoms count as bonded within 1.22 times the sum of their covalent radii plus 0.1 Å, and hollows of different stacking aren't told apart.", "search": "The learned potential PET-MAD began 36 scans and 80 guesses with the bonds half made, and refined the lowest, which it also tried at 24 other places. Another learned potential climbed from 32 copies of the lowest tops. DFT tried 3 of the lowest paths, and a lower one may exist. Moves between sites and conformers are taken to be faster than the step. One calculator jumped between all these structures, which is the likely cause of any warning on its trajectory's energy.", "known_errors": ["Against 15 barriers of small molecules on Ru, Rh, Ir and NiAl, derived from measurements (three are those of functionals that match molecular beams, one of them RPBE), the mean absolute error was 0.41 eV (46% of the mean size) in rev-vdW-DF2, 0.50 (55%) in r²SCAN+rVV10, 0.35 (39%) in optB88-vdW and 0.16 (18%) in RPBE. On average rev-vdW-DF2 put the 7 from the gas 0.56 eV (77%) too low, the 5 splittings on the surface 0.29 eV (31%) too low and the 3 recombinations 0.28 eV (22%) too high. In rev-vdW-DF2, 29 differences between them of over 0.2 eV (0.87 on average) were 58% off, and 86% had the right sign. So rev-vdW-DF2 missed our pass mark (0.2 eV and 25%, with differences under 50% off and 85% right in sign). RPBE met it. Trends between faces are barely tested. No measured case had a halogen, a precursor or a large ligand, or was on Mo or a silicide.", "In all 26 whole reactions that were checked against tabulated enthalpies (of metal halides, carbonyls and RuO₄), all four methods put the way from the gaseous precursor to the film too far uphill, by a mean 1.6 to 1.9 eV a molecule (47% to 57% of the mean size). Their spread doesn't show this error, and how it's shared among the steps is unknown.", "A random 162 steps were searched again on PET-MAD alone, about three times as hard and from another seed. In rev-vdW-DF2 its top was over 0.1 eV lower (about 14% of a typical barrier) in 24, and that much higher in 11. Only 10 of the lower ones were converged saddles that lead to the products, and those were at most 0.5 eV lower.", "As a test of the program alone, VASP made r²SCAN+rVV10 single points on the same structures for 1099 steps of smaller fragments without spin. Its barriers differed from our DFT code's by a mean 0.004 eV (0.6% of their mean size), and by at most 0.03."], "outcome": "The top is a saddle that was converged on DFT's forces, with a negative curvature along its mode. DFT relaxations from its two sides gave the structures before and after it. Those could stop at 0.05 eV/Å, so either may be a shelf and no true minimum.", "top_above_the_reactants_eV": {"r²SCAN+rVV10": 0.63, "optB88-vdW": 0.51, "RPBE": 0.79}, "reaction_energy_eV": {"rev-vdW-DF2": -0.57, "r²SCAN+rVV10": -0.31, "optB88-vdW": -0.7, "RPBE": -0.8, "range": "0.49 eV, 82% of their mean size (0.39 eV without RPBE)", "signs": "agree"}, "rates": {"about": "By transition-state theory, at kT/h over the highest in free energy of the top and the two sides, with no tunnelling, diffusion or count of equivalent paths. Where two fragments meet, a constant is per site, and is to be multiplied by both coverages. The adsorbate's atoms vibrate harmonically on a rigid slab, with imaginary modes and those under 50 cm⁻¹ raised to that, which understates the entropy of what is loosely bound.", "°C": [200, 300, 400], "forward": {"rev-vdW-DF2_zero_point_change_to_the_top_eV": 0.01, "rev-vdW-DF2_prefactor_over_the_top_at_300_°C_per_s": "5.9e+11", "log10_rate_constant_per_s": {"rev-vdW-DF2": [6.1, 7.1, 7.8], "r²SCAN+rVV10": [5.0, 6.1, 7.0], "optB88-vdW": [6.2, 7.1, 7.8], "RPBE": [3.2, 4.7, 5.7], "range": [3.0, 2.4, 2.1], "range_without_RPBE": [1.2, 1.0, 0.8]}}, "backward": {"rev-vdW-DF2_zero_point_change_to_the_top_eV": 0.04, "rev-vdW-DF2_prefactor_over_the_top_at_300_°C_per_s": "2.1e+10", "log10_rate_constant_per_s": {"rev-vdW-DF2": [-1.6, 0.4, 1.9], "r²SCAN+rVV10": [0.0, 1.7, 3.0], "optB88-vdW": [-3.0, -0.7, 0.9], "RPBE": [-7.0, -4.0, -1.9], "range": [7.0, 5.7, 4.9], "range_without_RPBE": [3.0, 2.4, 2.1]}}}, "in_rev-vdW-DF2": {"apart": {"Al(CH3)3*": "Al to 2 Al and 1 Ta; C to 1 Al (×2)", "TaCl5*": "Ta to 4 Al and 1 Ta; Cl to 1 Al (×4)", "Al(CH3)3Cl*": "Cl to 1 Al", "TaCl4*": "Ta to 4 Al and 1 Ta; Cl to 1 Al (×4)"}, "along_the_path": {"before": {"eV_against_the_top_on_the_structures_mesh": -0.56, "parting_Ta14–Cl15_Å": 2.5, "forming_Al1–Cl15_Å": 3.26, "bonded": "Al to 3 Al and 1 Ta; C to 1 Al; Ta to 4 Al and 1 Ta; Cl to 1 Al (×4)"}, "top": {"eV_against_the_top_on_the_structures_mesh": 0.0, "parting_Ta14–Cl15_Å": 3.25, "forming_Al1–Cl15_Å": 3.15, "bonded": "Al to 2 Al and 1 Ta; C to 1 Al (×2); Ta to 4 Al and 1 Ta; Cl to 2 Al; Cl to 1 Al (×3)"}, "after": {"eV_against_the_top_on_the_structures_mesh": -1.01, "parting_Ta14–Cl15_Å": 4.71, "forming_Al1–Cl15_Å": 2.21, "bonded": "Al to 2 Al and 1 Ta; C to 1 Al (×2); Ta to 4 Al and 1 Ta; Cl to 1 Al (×4)"}}, "at_the_top": {"bonds_to_the_slab_Å": {"Al1–Al(s)": [2.61, 2.66], "Al1–Ta(s)": [2.85], "C6–Al(s)": [2.15], "C10–Al(s)": [2.16], "Ta14–Ta(s)": [2.9], "Ta14–Al(s)": [2.97, 3.08, 3.14, 3.35], "Cl15–Al(s)": [2.37, 2.55], "Cl16–Al(s)": [2.59], "Cl17–Al(s)": [2.28], "Cl18–Al(s)": [2.39]}, "own_bonds_Å": {"Al1–C2": 1.98, "Al1–C6": 2.29, "Al1–C10": 2.28, "Ta14–Cl16": 2.45, "Ta14–Cl17": 2.58, "Ta14–Cl18": 2.44, "Ta14–Cl19": 2.36}, "bader_charge_e": -3.0, "bader_charges_e": {"Al1": 1.49, "C2": -0.71, "C6": -0.86, "C10": -0.85, "Ta14": 1.42, "Cl15": -0.86, "Cl16": -0.69, "Cl17": -0.76, "Cl18": -0.7, "Cl19": -0.56}, "work_function_eV": {"clean": 4.01, "with_it": 4.42}, "d_band_centre_of_the_bonded_atoms_when_clean_eV": 0.47, "moment_of_the_cell_μB": 0.69, "largest_move_of_a_slab_atom_Å": 0.18, "wavenumbers_cm-1": "55i 36 44 57 70 95 100 102 110 122 133 143 143 150 153 159 178 181 186 205 207 222 232 253 255 266 281 283 317 323 372 386 560 592 611 626 653 659 691 1189 1200 1216 1370 1382 1389 1391 1398 1411 2896 2910 2913 2957 2973 2976 2997 3004 3006", "structure_Å": "Al1 0.00 0.00 1.57; C2 1.16 0.64 3.03; H3 1.43 1.71 2.96; H4 0.70 0.50 4.03; H5 2.10 0.06 3.02; C6 0.14 -2.18 2.24; H7 1.18 -2.44 2.47; H8 -0.43 -3.13 2.20; H9 -0.27 -1.68 3.13; C10 -2.16 -0.13 2.29; H11 -2.91 0.67 2.35; H12 -2.65 -1.09 2.54; H13 -1.50 0.09 3.15; Ta14 0.61 5.76 1.80; Cl15 -1.03 2.96 1.90; Cl16 -1.76 6.09 2.32; Cl17 3.14 5.88 2.29; Cl18 0.80 8.11 2.42; Cl19 0.83 4.59 3.84; Ta(s) 0.21 0.44 -1.24; Al(s) -0.02 -2.15 0.10; Al(s) -2.23 -0.33 0.14; Ta(s) 0.70 5.50 -1.09; Al(s) 0.47 2.90 0.07; Al(s) 0.99 8.12 0.04; Al(s) -1.76 4.67 0.16; Al(s) 3.16 6.35 0.06"}}, "notes": ["Whatever has over nine atoms other than H is in a wider cell than the rest. Each energy is taken against its own cell's clean slab.", "Past the top further bonds part, to give Al(CH3)2Cl* + TaCl4* + CH3*, so the path doesn't end at the equation's products, and any backward rate follows only from detailed balance."], "doubts": ["Some of these results are doubtful; see the notes after them."], "notes_on_the_results": {"doubts": ["TaCl4* had the program's warning on its electronic state: unconfirmed state."]}, "run_times": ["a search for a fragment's poses with the learned potential PET-MAD (125 atoms): 1,292 s on 16 vCPUs (AMD EPYC).", "a search for a step's saddles with the learned potential PET-MAD (131 atoms): 4,751 s on 16 vCPUs (Intel Xeon).", "rev-vdW-DF2 search for a saddle and its ends in our DFT code, with the learned potential PET-MAD choosing the steps, 2 runs (131 atoms): 391 to 9,272 s each on 16 vCPUs (AMD EPYC, Intel Xeon).", "rev-vdW-DF2 relaxation of a slab in our DFT code (112 atoms): 74 s on 16 vCPUs (AMD EPYC).", "rev-vdW-DF2 single point on a slab in our DFT code, with a search for lower electronic states, 2 runs (112 atoms): 47 to 357 s each on 16 vCPUs (AMD EPYC, Intel Xeon).", "r²SCAN+rVV10 single point on a slab in our DFT code, with a search for lower electronic states (112 atoms): 154 s on 16 vCPUs (AMD EPYC).", "optB88-vdW single point on a slab in our DFT code, with a search for lower electronic states (112 atoms): 84 s on 16 vCPUs (AMD EPYC).", "RPBE single point on a slab in our DFT code, with a search for lower electronic states (112 atoms): 47 s on 16 vCPUs (AMD EPYC).", "searches for saddles and their ends with a learned potential, and not DFT (131 atoms): 15 s on one shared H100.", "rev-vdW-DF2 single point on a slab in our DFT code, with a search for lower electronic states (131 atoms): 693 s on 32 vCPUs (Intel Xeon).", "r²SCAN+rVV10 single point on a slab in our DFT code, with a search for lower electronic states (131 atoms): 650 s on 32 vCPUs (Intel Xeon).", "optB88-vdW single point on a slab in our DFT code, with a search for lower electronic states (131 atoms): 257 s on 32 vCPUs (Intel Xeon).", "RPBE single point on a slab in our DFT code, with a search for lower electronic states (131 atoms): 326 s on 32 vCPUs (Intel Xeon).", "rev-vdW-DF2 force constants of an adsorbate by finite differences in our DFT code, 4 runs (131 atoms): 1,076 to 4,309 s each on 16 vCPUs (AMD EPYC, Intel Xeon)."]}